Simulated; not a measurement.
{"formula": "Sr3NiAu", "space_group": "C2/m", "property": "orbital make-up of the electronic states", "method": {"name": "r²SCAN, with Löwdin's projections of the states", "program": "our DFT code", "known_error": "In our tests on 61 crystals, our DFT code and VASP agreed within 0.05 eV on a centre and 1 point on a share nine times in ten, but another choice of orbitals often changes a share by 10 to 60% of itself, and typically moves a centre by 0.1 eV, or by 0.3 for an early metal's d and 0.7 for a metal's p."}, "notes": ["Our DFT code projects the states on free atoms' orbitals, made orthogonal by Löwdin's method, and our own script averages over energy, so counts and shares are approximate.", "A shell's centre is the mean energy of the middle 80% of its filled states, over all its element's atoms, and its marks are the means around their 10% and 90% points. Its count includes its share of the bonds, so a formally empty shell has one too.", "Energies are from the Fermi level, and states are counted down to −12 eV. A shell may have gaps between its marks, so its centre is a mean and needn't be a level. Weight in a distant band can pull a mark far out, and the centre too.", "Densities of states are of both spins, and are converged to about 5%, except beside narrow peaks and in dips. Those at the Fermi level are averaged over about 0.1 eV, so beside a steep edge they take in its tail.", "The rest of the states lies in shells that aren't named, such as most elements' outer s, or in no orbital, as between the atoms. Most metals' empty p shells aren't projected on, so their neighbours' counts and shares take in part of that weight.", "The empty d shell of Sr is projected on for the shares, and not for the counts.", "The d shell of Sr is wide enough to take in part of the neighbours' states, so its weight at the Fermi level can be too high.", "These states are calculated without spin–orbit coupling, which would split Au 5d."], "caution": "The crystal's structure or ground state is in some doubt; see the notes after the results.", "structure": {"cell": {"a": 18.157, "b": 4.144, "c": 9.405, "beta": 100.34}, "sites": [["Sr", "4i", 0.058, 0, 0.3444], ["Sr", "4i", 0.2188, 0, 0.7054], ["Sr", "4i", 0.3945, 0, 0.0422], ["Ni", "4i", 0.235, 0, 0.0305], ["Au", "4i", 0.4258, 0, 0.3906]], "relaxed_in": "r²SCAN", "starting_structure": "a calculated one from the Alexandria database"}, "values": {"filled_shells": {"Ni 3d": {"electrons_per_atom": 9.1, "centre_eV": -1.69, "lower_mark_eV": -2.7, "upper_mark_eV": -0.7}, "Au 5d": {"electrons_per_atom": 9.9, "centre_eV": -4.66, "lower_mark_eV": -5.1, "upper_mark_eV": -4.2}}, "states_at_the_fermi_level_per_eV_per_atom": 0.78, "mean_states_per_eV_per_atom_in_ranges_from_the_fermi_level": {"−1.5 to 0 eV": 0.94, "−0.3 to 0 eV": 0.74, "0 to 0.3 eV": 0.83, "0 to 1.5 eV": 0.87}, "shares_at_the_fermi_level_percent": {"Sr 4d": 55, "Ni 3d": 17, "Au 5d": 1, "the rest": 27}, "states_at_the_fermi_level_per_eV_per_atom_of_its_element": {"Sr 4d": 0.71, "Ni 3d": 0.66, "Au 5d": 0.036}}, "ground_state": {"method": "r²SCAN", "program": "our DFT code", "energy_above_hull_meV_per_atom": 69, "magnetic_order": "ferromagnetic", "kind_of_order_is_decided_in_this_method": false}, "notes_on_the_results": {"notes": ["Within 1.5 eV of the Fermi level the density of states, per eV and atom and averaged over about 0.1 eV, is highest (1.44) at −1.35 eV. It stays above half of that from −2.68 to −0.78 eV, which reaches beyond those 1.5 eV. Within 1.5 eV of the Fermi level it is lowest (0.60) at −0.50 eV.", "The remaining notes are on the crystal's structure and ground state.", "The crystal's relaxation moved far from the starting structure.", "The magnetic order is undecided, since the lowest states are too close to rank with confidence. DFT often gives a metal weak moments that the real one lacks, so this one's may not be real."]}, "run_times": {"this_property": ["Our DFT code, r²SCAN single point with density of states, 4 runs (10 atoms, 1,792-point k-mesh for the density of states, spin-polarised): from 3.9 min (324 k-points) to 8.3 min (1,014 k-points) on 16 vCPUs (AMD EPYC), summing to 25 min.", "Of these, the runs added for the analysis of the shells (methods run: r²SCAN) used 3.6 vCPU-hours.", "Of these, the runs added for the analysis of the Fermi level (methods run: r²SCAN) used 3.1 vCPU-hours.", "A calculation may also rest on runs that weren't added for it."]}}